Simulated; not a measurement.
{"formula": "RbRh(PO4)2", "space_group": "C2/m", "property": "band gap", "method": {"name": "HSE06, without phonons or spin–orbit coupling", "program": "dft", "known_error": "In our one test on a magnet of a 4d or 5d metal HSE06's gap was about 2 eV wider than the measured one, and in 44 magnetic insulators of 3d metals it missed by 0.7 eV on average."}, "notes": ["Whether the gap is direct is judged in the zone of the magnetic cell, which is twice as large as the crystal's primitive cell and folds its bands.", "An atomic sphere holds only a third to three quarters of a 4d or 5d ion's spin.", "The remaining notes are on the crystal's structure and ground state.", "r²SCAN can choose the wrong magnetic order, or give one to a crystal that really has none."], "caution": "Some of these results are doubtful; see the notes after them.", "values": {"band_gap_eV": 1.08, "gap_type": "indirect, but nearly direct", "least_direct_gap_eV": 1.09, "sizes_of_the_largest_moments_within_atomic_spheres_μB": {"Rh": 0.85, "O": 0.1}}, "structure": {"cell": {"a": 8.018, "b": 5.194, "c": 8.297, "beta": 95.83}, "sites": [["Rb", "2a", 0, 0, 0], ["Rh", "2c", 0, 0, 0.5], ["P", "4i", 0.3743, 0, 0.6851], ["O", "4i", 0.2426, 0, 0.5337], ["O", "4i", 0.3141, 0, 0.8483], ["O", "8j", 0.0104, 0.2603, 0.3326]], "relaxed_in": "r²SCAN", "starting_structure": "a calculated one from the Open Quantum Materials Database"}, "ground_state": {"method": "r²SCAN", "program": "dft", "energy_above_hull_meV_per_atom": 45, "band_gap_eV": 0.31, "magnetic_order": "antiferromagnetic"}, "notes_on_the_results": {"notes": ["HSE06 can hold up moments and open a false gap in a compound of a 4d or 5d metal that is really a metal, as many ruthenates and molybdates are.", "The remaining notes are on the crystal's structure and ground state.", "In its magnetic order, a distortion shifts atoms by up to 0.02 Å, which is averaged out in the structure that is given.", "The ground state leaves out spin–orbit coupling, which is strong on Rh, and can change or remove the moments, and with them the order and any gap."]}, "run_times": {"this_property": ["HSE06 single point with band energies (24 atoms, 32 k-points, bands at 3 k-points, spin-polarised): 2.0 min on 16 vCPUs (Intel Xeon)."]}}